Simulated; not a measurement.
{"formula": "KPrSiSe4", "space_group": "P2_1", "property": "effective masses", "method": {"name": "r²SCAN+rVV10 without spin–orbit coupling or phonons, as the bare bands' conductivity masses, averaged over each edge's carriers at 300 K", "program": "Our DFT code and BoltzTraP2 26.3.1", "known_error": "We have no test with 4f electrons in the core, and in our tests against HSE06 with spin–orbit coupling, r²SCAN's mean masses were 8% off for the electrons of 12 semiconductors and 13% off for the holes of nine, which were mostly too light."}, "notes": ["A carrier's mass is the harmonic mean over directions.", "The distance to the next band is the least at one k-point, among the states within 0.1 eV of the edge.", "Real 4f levels, which are left out, can lie within the gap, and then take the place of a band edge.", "Coordinates of k are in the reciprocal axes of the conventional cell.", "The remaining notes are on the crystal's structure and ground state.", "Pr is calculated as trivalent, with its 4f electrons held in the core, so their moment and levels are left out. Its PAW file is pslibrary's, regenerated with an added f projector that was set by agreement with VASP.", "The gap in r²SCAN+rVV10 is usually too narrow, but the 4f levels that are left out, above all Pr's and Tb's, can really lie inside a wide gap, and make the real one narrower still."], "values": {"electron_mass_mₑ": 1.2, "electron_masses_by_direction_mₑ": {"along b": 0.69, "along a": 1.0, "normal to the ab plane": 8.4}, "electron_density_of_states_mass_mₑ": 2.1, "effective_density_of_conduction_states_at_300_K_per_cm3": 7.7e+19, "conduction_bottom_at": "near k = (0.43, 0, −0.16)", "distance_to_the_next_conduction_band_eV": 0.42, "hole_mass_mₑ": 0.83, "hole_masses_by_direction_mₑ": {"along b": 0.29, "at 5° from the normal to the bc plane": 6.2, "at 5° from c": 17}, "hole_density_of_states_mass_mₑ": 2.3, "effective_density_of_valence_states_at_300_K_per_cm3": 8.7e+19, "valence_top_at": "Γ", "distance_to_the_next_valence_band_eV": 0.05}, "structure": {"cell": {"a": 6.778, "b": 6.969, "c": 8.874, "beta": 107.9}, "sites": [["K", "2a", 0.2337, 0, 0.4348], ["Pr", "2a", 0.2706, 0.009, 0.9478], ["Si", "2a", 0.2851, 0.4796, 0.1865], ["Se", "2a", 0.0895, 0.478, 0.3492], ["Se", "2a", 0.093, 0.4382, 0.9287], ["Se", "2a", 0.4751, 0.7402, 0.7631], ["Se", "2a", 0.4856, 0.7476, 0.2229]], "relaxed_in": "r²SCAN+rVV10", "starting_structure": "a calculated one from the Materials Project"}, "ground_state": {"method": "r²SCAN+rVV10", "program": "our DFT code", "energy_above_hull_meV_per_atom": 0, "magnetic_order_without_4f_moments": "none"}, "run_times": {"this_property": ["Our DFT code, r²SCAN+rVV10 single point with band energies, 6 runs (14 atoms, 24 k-points): from 16 s (bands at 48 k-points) to 44 s (bands at 320 k-points) on 16 vCPUs (AMD EPYC), summing to 3.2 min.", "Our DFT code, r²SCAN+rVV10 single point with band energies (14 atoms, 24 k-points, bands at 1 k-point): 13 s on 4 vCPUs (AMD EPYC).", "BoltzTraP2, band interpolation and Boltzmann transport (14 atoms, 5 bands, 603 irreducible k-points): 34 s on 4 vCPUs (AMD EPYC).", "Together these used 55 vCPU-minutes."]}}